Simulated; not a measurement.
{"formula": "La6PtP2S3", "space_group": "C2/m", "property": "plasma frequency and Fermi velocity", "method": {"name": "r²SCAN+rVV10", "program": "The DFT code and BoltzTraP2 26.3.1", "known_error": "In our tests on 28 metals, its plasma frequencies missed the measured ones by 13% in the median and were mostly too high, most of all in the magnets Fe and FeSn, at 1.7 and 2.6 times the measured."}, "notes": ["BoltzTraP2 interpolated the bands from 1453 irreducible k-points. The sums over the Fermi surface are at 300 K, without spin–orbit coupling. The plasma frequency is Drude's, unscreened. All electrons are taken to have one mean free path λ, which isn't calculated. Correlations that make electrons heavier are left out.", "These are the figures of the magnetic order that is given, and can change much with that order."], "caution": "The crystal's structure or ground state is in some doubt; see the notes after the results.", "values": {"plasma_frequency_eV": 2.28, "rms_fermi_velocity_1e5_m_per_s": 3.06, "resistivity_times_mean_free_path_1e-16_ohm_m2": 32.5, "lowest_plasma_frequency_eV": 1.73, "highest_plasma_frequency_eV": 2.7, "resistivity_times_mean_free_path_along_best_axis_1e-16_ohm_m2": 25.3, "resistivity_times_mean_free_path_along_worst_axis_1e-16_ohm_m2": 47.8, "spin_polarisation_of_current_percent": 2}, "structure": {"cell": {"a": 18.403, "b": 4.186, "c": 8.48, "beta": 103.15}, "sites": [["La", "4i", 0.1679, 0, 0.0884], ["La", "4i", 0.1681, 0, 0.5807], ["La", "4i", 0.499, 0, 0.7513], ["Pt", "2a", 0, 0, 0], ["P", "4i", 0.3335, 0, 0.6659], ["S", "2c", 0, 0, 0.5], ["S", "4i", 0.3323, 0, 0.1663]], "relaxed_in": "r²SCAN+rVV10", "starting_structure": "a calculated one from the Alexandria database"}, "ground_state": {"method": "r²SCAN+rVV10", "program": "dft", "energy_above_hull_meV_per_atom": 51, "magnetic_order": "ferromagnetic", "kind_of_order_is_decided_in_this_method": false}, "notes_on_the_results": {"notes": ["The plasma frequency is 2.70 eV along b, 2.31 at 9° from c and 1.73 at 9° from the normal to the bc plane, with a root mean square of 2.28.", "The resistivity times λ is 25.3 × 10⁻¹⁶ Ω m² along b, 31.4 at 8° from c and 47.8 at 8° from the normal to the bc plane, with a harmonic mean of 32.5.", "The mean plasma frequency is 1.63 eV for the majority spin and 1.60 eV for the minority spin, which add in squares. In these sums the two spins have 0.31 and 0.26 states per eV and atom, with root-mean-square velocities of 2.96 and 3.18 × 10⁵ m/s. With one relaxation time, the current's spin polarisation is 2%, in favour of the majority spin.", "The remaining notes are on the crystal's structure and ground state.", "The magnetic order is undecided, since a rougher run with opposed spins, which are slight within the atomic spheres, ended near or below parallel spins and wasn't followed up. DFT often gives a metal weak moments that the real one lacks, so this one's may not be real.", "The moments vanish in a run with spin–orbit coupling, so the magnetic order that is given may exist only without it."]}, "run_times": {"this_property": ["r²SCAN+rVV10 single point with band energies, 8 runs (12 atoms, 288 k-points, spin-polarised): from 39 s (bands at 80 k-points) to 98 s (bands at 727 k-points) on 16 vCPUs, summing to 9.8 min.", "BoltzTraP2, band interpolation and Boltzmann transport, 4 runs (12 atoms): from 3 s (9 bands, 80 irreducible k-points) to 12 s (10 bands, 1,453 irreducible k-points) on 4 vCPUs (AMD EPYC), summing to 22 s.", "Together these used 2.6 vCPU-hours."]}}